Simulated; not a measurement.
{"formula": "In2O3", "space_group": "Ia-3", "property": "point defect", "of": {"defect": "O vacancy"}, "method": {"name": "r²SCAN supercell at one k-point, searched from several starting structures in PBEsol, corrected for its size, and set against HSE06's band edges, with the energies of the states that are stable or nearly so from a larger supercell of 160 atoms", "program": "VASP 6.6.1, with our DFT code for the band edges and the permittivity, and pydefect 0.10.1 for the correction", "known_error": "Seven anion vacancies' levels were 0.6 eV from measured ones on average; formation energies were 0.5 eV off for Schottky and Frenkel pairs, nearly all in halides, and a like calculation of neutral oxygen vacancies was 0.8 eV off; those tests had no larger supercell."}, "notes": ["Charges from +2 to 0 were calculated, in a supercell of 80 atoms whose images lie 10.2 Å apart. There, at one mean-value k-point, away from Γ, VASP relaxed seven defect structures with PBEsol, and then, with r²SCAN, the best at each charge that the defect held. A relaxation stops, often at its first step in the second functional, once it is predicted to gain under 4 meV more in the first or 8 meV in the second, and that gain is counted. One that runs out of steps may have up to 50 meV left. The size correction (after Kumagai and Oba) uses a static permittivity of 10.5.", "The remaining notes are on the crystal's structure and ground state.", "The gap of an oxide of Zn, Cd, In or tetravalent Sn in r²SCAN is often half the real one."], "caution": "Some of these results are doubtful; see the notes after them.", "values": {"host_band_gap_eV": 2.6, "stable_charges": [2, 1, 0], "further_charges_may_be_stable": true, "transition_levels": [{"charges": "+2/+1", "above_valence_band_eV": 2.37, "below_conduction_band_eV": 0.23}, {"charges": "+1/0", "above_valence_band_eV": 2.56, "below_conduction_band_eV": 0.03}], "formation_energy_with_fermi_level_at_valence_band_top_eV": {"+2": -3.84, "+1": -1.48, "0": 1.08}, "formation_energy_with_fermi_level_in_mid_gap_eV": -1.25, "growth_for_these_energies": {"favours_the_defect": "most", "chemical_potentials_from_elements_at_0_K_eV": {"O": -3.07}, "in_equilibrium_with": ["solid InO from Alexandria"]}, "opposite_growth": {"chemical_potentials_from_elements_at_0_K_eV": {"O": -1.1}, "in_equilibrium_with": ["O₂ gas at 1000 K and 1 bar"], "adds_to_formation_energy_eV": 1.97}, "unpaired_electrons": {"+2": 0, "+1": 1, "0": 0}, "capture_of_a_carrier": {"charge_before": 1, "captures": "hole", "zero_phonon_line_eV": 2.37, "relaxation_energy_eV": 0.55, "mean_phonon_energy_meV": 42, "huang_rhys_factor": 12.9, "classical_barrier_to_nonradiative_capture_eV": 1.51, "emission_peak_if_radiative_eV": 1.82, "emission_width_at_300_K_eV": 0.44}}, "structure": {"cell": {"a": 10.158}, "sites": [["In", "8a", 0, 0, 0], ["In", "24d", 0.2839, 0, 0.25], ["O", "48e", 0.0954, 0.1402, 0.6321]], "relaxed_in": "r²SCAN", "starting_structure": "a measured one from the Crystallography Open Database"}, "ground_state": {"method": "r²SCAN", "program": "our DFT code", "energy_above_hull_meV_per_atom": 0, "magnetic_order": "none"}, "notes_on_the_results": {"notes": ["Aligned by the mean electrostatic potential, HSE06's valence-band top lies 0.72 eV below r²SCAN's, and its conduction-band bottom 0.21 eV above r²SCAN's, whose gap is 1.66 eV with the supercell's settings. Unless it is said below, a deep level stays put while those edges move, so its depth changes by that edge's shift.", "With r²SCAN, VASP also relaxed the states that are stable or nearly so in a larger supercell, of 160 atoms whose images lie 14.4 Å apart, and corrected them likewise. That changed their energies by −0.01 eV at +2, +0.01 eV at +1 and +0.01 eV at 0. The results include those changes, while the structures, the relaxation that follows a capture and any other state's energy are the first cell's. Counting from the valence-band top, the first cell alone gave (+2/+1) at 2.35 eV; (+1/0) at 2.56 eV.", "At a charge of +2, its 4 nearest In (at first 2.14 to 2.23 Å away) move about 0.2 Å outwards. At a charge of +1, with one unpaired electron and 43% of the atoms' spin on three In and five O, its 4 nearest In (at first 2.14 to 2.23 Å away) move about 0.1 Å outwards. At a charge of 0, its 4 nearest In (at first 2.14 to 2.23 Å away) move by under 0.05 Å on average.", "At a charge of +1 the defect can capture a hole from the valence-band top, which frees 2.37 eV. The atoms then move, by 2.4 amu^½ Å in mass-weighted distance, and give 0.55 eV to phonons, so the emission peaks at 1.82 eV. Of that relaxation, 0.26 eV is the correction for the cell's size, mostly for the ions' polarisation beyond it. The motion and its forces are only those within the cell. By the forces that set off that motion, the phonons' mean energy is 42 meV, and so the Huang–Rhys factor is 13. That makes the band 0.36 eV wide at half its height in the cold, and 0.44 eV at 300 K. The two states' parabolas cross 1.5 eV up, which is the classical barrier to capture without light. Any error in HSE06's gap passes into these energies. Stiff modes rule the phonons' mean energy, so the Huang–Rhys factor is a lower bound. The hole is taken from its band's edge, though by this method it first traps itself in this crystal, by 0.34 eV, which would lower the zero-phonon line by as much. In our tests in GaN, this method's emission peaks were 0.15 to 0.9 eV too low.", "No run was made at a negative charge, since the search stops where PBEsol shows no level of the defect's own for more electrons, so such a state isn't ruled out.", "O₂ is taken as no richer than at 1000 K and 1 bar, and all else is at 0 K. With the Fermi level less than 1.92 eV above the valence-band top its energy is below zero, so it would form until it had pushed the Fermi level back.", "The charge +1 is stable by only 0.10 eV, which is within this method's error, so it may not be stable at all. HSE06 often makes so wide a gap too narrow, by a few tenths of an eV or, in the widest, by over 2 eV, so levels may lie further from one edge or both than is given, and one just inside the true gap may be missed. The edges' error also passes into the formation energies of charged states, and of those with a shallow or localised carrier."]}, "run_times": {"this_property": ["Our DFT code, r²SCAN single point (40 atoms, 3×3×3 k-mesh): 7 s on 4 vCPUs (AMD EPYC).", "Our DFT code, HSE06 single point with band energies (40 atoms, 3×3×3 k-mesh, bands at 4 k-points): 1.7 min on 32 vCPUs (AMD EPYC).", "Our DFT code, r²SCAN single point with band energies (40 atoms, 32 k-points, bands at 4 k-points): 18 s on 4 vCPUs (AMD EPYC).", "Our DFT code, r²SCAN DFPT Γ-point phonons, permittivity and Born charges with their ground state (40 atoms, 3×3×3 k-mesh, 3×3×3 k-mesh for the density and further k-points of its own for the field's response): 2.6 min on 16 vCPUs (AMD EPYC).", "pydefect, finite-size charge corrections, 10 runs: 2 to 3 s each on 4 vCPUs, summing to 24 s.", "Its runs, timed or not, include those on the perfect crystal, and any on an element, but not those behind its hull of competing phases."]}}